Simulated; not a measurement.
{"formula": "C8H13CdCl2N5O4", "space_group": "P-1", "property": "point defect", "of": {"defect": "Cl vacancy", "site": ["Cl", "2i", 0.4901, 0.6517, 0.0994]}, "method": {"name": "DD-RSH-CAM supercell at one k-point, with the atoms held where r²SCAN+rVV10 left them after a search in PBEsol, and corrected for its size", "program": "VASP 6.6.1, with our DFT code for the band gap and the permittivities, and pydefect 0.10.1 for the correction", "known_error": "Seven anion vacancies' levels were 0.2 eV from measured ones on average."}, "notes": ["Charges from +3 to −1 were calculated, in a supercell of 132 atoms whose images lie 9.6 Å apart. There, at one mean-value k-point, away from Γ, VASP relaxed 16 defect structures with PBEsol, and then, with r²SCAN+rVV10, the best at each charge that the defect held. A relaxation stops, often at its first step in the second functional, once it is predicted to gain under 4 meV more in the first or 8 meV in the second, and that gain is counted. One that runs out of steps may have up to 50 meV left. The size correction (after Kumagai and Oba) uses a static permittivity of 3.9 to 5.0 by axis. Of two sites it is on the one that is lowest at a charge of +1, by 0.04 eV in PBEsol. Its other charges were started only there, and on another site its levels may differ.", "Only the nearest neighbours are listed, so longer bonds may be left out.", "In our tests on nine oxides of Zn, Cd or main-group metals, DD-RSH-CAM's gap was always wider than the measured one, by 0.7 eV on average. So this gap may be too wide, and levels may lie nearer one edge or both than is given.", "The remaining notes are on the crystal's structure and ground state.", "The gap in r²SCAN+rVV10 is typically 20 to 30% too narrow, by our tests."], "caution": "Some of these results are doubtful; see the notes after them.", "structure": {"cell": {"a": 7.259, "b": 7.752, "c": 12.328, "alpha": 85.18, "beta": 75.62, "gamma": 79.28}, "sites": [["Cd", "2i", 0.2238, 0.4909, 0.0576], ["C", "2i", 0.0335, 0.2093, 0.7803], ["C", "2i", 0.0781, 0.6003, 0.6139], ["C", "2i", 0.0795, 0.4342, 0.6707], ["C", "2i", 0.2013, 0.2907, 0.6156], ["C", "2i", 0.2748, 0.9697, 0.6735], ["C", "2i", 0.3164, 0.4438, 0.4617], ["C", "2i", 0.3818, 0.0933, 0.1494], ["C", "2i", 0.4223, 0.9597, 0.8266], ["O", "2i", 0.0215, 0.2554, 0.3536], ["O", "2i", 0.2163, 0.9242, 0.4087], ["O", "2i", 0.3087, 0.2703, 0.1816], ["O", "2i", 0.4489, 0.95, 0.7072], ["N", "2i", 0.024, 0.6204, 0.226], ["N", "2i", 0.1689, 0.1478, 0.687], ["N", "2i", 0.2031, 0.5934, 0.5087], ["N", "2i", 0.3218, 0.2873, 0.5143], ["N", "2i", 0.4287, 0.4596, 0.3578], ["H", "2i", 0.0154, 0.877, 0.1491], ["H", "2i", 0.1214, 0.0306, 0.4074], ["H", "2i", 0.1812, 0.8823, 0.7234], ["H", "2i", 0.2077, 0.7138, 0.4654], ["H", "2i", 0.1946, 0.2693, 0.2458], ["H", "2i", 0.2836, 0.0068, 0.1957], ["H", "2i", 0.3109, 0.9409, 0.585], ["H", "2i", 0.3397, 0.9633, 0.3774], ["H", "2i", 0.3271, 0.8681, 0.8693], ["H", "2i", 0.3589, 0.0932, 0.8532], ["H", "2i", 0.3927, 0.0845, 0.0601], ["H", "2i", 0.4029, 0.5684, 0.3087], ["H", "2i", 0.4716, 0.3467, 0.3156], ["Cl", "2i", 0.0318, 0.7177, 0.9451], ["Cl", "2i", 0.4901, 0.6517, 0.0994]], "relaxed_in": "r²SCAN+rVV10", "starting_structure": "a measured one from the Crystallography Open Database"}, "values": {"host_band_gap_eV": 6.29, "stable_charges": [1, -1], "transition_levels": [{"charges": "+1/-1", "above_valence_band_eV": 4.1, "below_conduction_band_eV": 2.2}]}, "ground_state": {"method": "r²SCAN+rVV10", "program": "our DFT code", "energy_above_hull_meV_per_atom": 163, "magnetic_order": "none"}, "notes_on_the_results": {"notes": ["VASP then ran DD-RSH-CAM on three of the defect's structures and on the perfect cell, with the atoms held. Those are the states that were stable in r²SCAN or might become so, and the hybrid hasn't tested any other charge. The valence-band top is the perfect cell's highest level, moved by r²SCAN's step from its k-point to the true top, and the gap of 6.3 eV is DD-RSH-CAM's by our DFT code. DD-RSH-CAM's share of exact exchange falls from 100% at short range to 35% at long range, which is the inverse of the crystal's electronic permittivity, and is half way between at 0.4 Å.", "As the Fermi level rises through the gap, the defect's charge goes from +1 to −1. (+1/−1) lies 4.10 eV above the valence-band top and 2.20 eV below the conduction-band bottom. It takes more than one electron at once (negative U), and there the charge 0 lies 0.25 eV higher.", "Counting from the valence-band top, the study from r²SCAN+rVV10's energies, in HSE06's gap of 4.5 eV, has (+1/−1) at 2.91 eV. That puts (+1/−1) 1.54 eV below HSE06's conduction-band bottom.", "At a charge of +1, its 4 nearest H (at first 2.56 to 3.06 Å away) move by up to 0.1 Å outwards and 0.3 Å inwards, and its 2 nearest Cd (at first 2.61 to 2.66 Å away) move about 0.35 Å outwards. At a charge of −1, one Cd atom nearby moves 1.0 Å towards the site, and then has 1 O at 2.38 Å, 2 Cl at 2.66 to 2.77 Å, 1 Cd at 2.70 Å and 1 N at 2.81 Å.", "At a charge of −1, DD-RSH-CAM leaves a force of 0.9 eV/Å, net of any in the perfect cell, on an atom, so that state might gain up to some tenths of an eV by relaxing."]}, "run_times": {"this_property": ["Our DFT code, r²SCAN DFPT permittivity and Born charges with their ground state (66 atoms, 18 k-points, further k-points of its own for the field's response): 44 s on 16 vCPUs (Intel Xeon).", "Our DFT code, RPA@r²SCAN dielectric matrix at one q-point with its ground state (66 atoms, 2 k-points, 2,752 empty bands, 100 eV screening cutoff): 4.8 min on 16 vCPUs (Intel Xeon).", "Our DFT code, DD-RSH-CAM single point (66 atoms, 12 k-points): 3.5 min on 32 vCPUs (Intel Xeon).", "Our DFT code, r²SCAN single point, 2 runs (66 atoms): 11 s (18 k-points) and 28 s (75 k-points) on 16 vCPUs (AMD EPYC).", "Our DFT code, r²SCAN single point with band energies, 3 runs (66 atoms): from 13 s (18 k-points, bands at 15 k-points) to 38 s (18 k-points, bands at 94 k-points) on 16 vCPUs, summing to 84 s.", "Our DFT code, HSE06 single point (66 atoms, 12 k-points): 2.3 min on 32 vCPUs (Intel Xeon).", "Our DFT code, r²SCAN DFPT Γ-point phonons, permittivity and Born charges with their ground state (66 atoms, 18 k-points, further k-points of its own for the field's response): 6.0 min on 16 vCPUs (Intel Xeon).", "pydefect, finite-size charge corrections, 17 runs: 2 to 3 s each on 4 vCPUs, summing to 40 s.", "Its runs, timed or not, include those on the perfect crystal, and the semilocal search for the defect's structures."]}}